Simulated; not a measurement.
{"formula": "SrCl6F2", "space_group": "P-1", "property": "band gap", "method": {"name": "HSE06, without phonons or spin–orbit coupling, but for the values that name the coupling", "program": "dft", "known_error": "In our tests on 150 semiconductors to which it gave 1 to 4 eV, HSE06 missed the measured gap by 0.3 eV on average, and was up to about 1 eV too narrow in ionic ones."}, "notes": ["Coordinates of k are in the reciprocal axes of the conventional cell."], "caution": "The crystal's structure or ground state is in some doubt; see the notes after the results.", "values": {"band_gap_eV": 3.03, "gap_type": "indirect", "valence_top_at": "zone-boundary point k = (0, 0.5, 0.5)", "conduction_bottom_at": "zone-boundary point k = (0.5, 0.5, 0.5)", "least_direct_gap_eV": 3.06, "least_direct_gap_at": "zone-boundary point k = (0.5, 0.5, 0.5)", "band_gap_with_spin_orbit_eV": 3.03}, "structure": {"cell": {"a": 4.021, "b": 4.334, "c": 15.324, "alpha": 77.28, "beta": 74.34, "gamma": 58.28}, "sites": [["Sr", "1a", 0, 0, 0], ["Cl", "2i", -0.14, 0.8467, 0.6979], ["Cl", "2i", 0.4691, 0.2106, 0.5251], ["Cl", "2i", 0.0832, 0.6244, 0.8142], ["F", "2i", 0.3678, 0.3544, 0.951]], "relaxed_in": "r²SCAN+rVV10", "starting_structure": "a calculated one from the Alexandria database"}, "ground_state": {"method": "r²SCAN+rVV10", "program": "dft", "energy_above_hull_meV_per_atom": 106, "band_gap_eV": 1.93, "magnetic_order": "none"}, "notes_on_the_results": {"notes": ["Spin–orbit coupling doesn't change the gap in r²SCAN on this structure, and so is taken not to change HSE06's.", "The remaining notes are on the crystal's structure and ground state.", "The crystal's relaxation moved far from the starting structure.", "Started from a learned potential's guess instead, DFT relaxes the crystal into another form, with space group P-1 and 23.81 Å³ per atom, which is 43 meV per atom lower.", "Another structure of this formula, one from Alexandria in space group P-1 too but with its atoms arranged differently, lies 43 meV per atom below the crystal."]}, "run_times": {"this_property": ["HSE06 single point with band energies (9 atoms, 60 k-points, bands at 7 k-points): 43 s on 16 vCPUs (Intel Xeon).", "r²SCAN single point (9 atoms, 48 k-points): 13 s on 4 vCPUs (Intel Xeon).", "r²SCAN single point (9 atoms, 180 k-points): 12 s on 16 vCPUs (Intel Xeon).", "r²SCAN single point with band energies (9 atoms, 48 k-points, bands at 163 k-points): 7 s on 16 vCPUs (Intel Xeon).", "r²SCAN single point with band energies (9 atoms, 48 k-points, bands at 46 k-points): 17 s on 4 vCPUs (Intel Xeon).", "r²SCAN+SOC single point with band energies (9 atoms, 48 k-points, with a search for the band edges over many further k-points): 12 s on 16 vCPUs (Intel Xeon).", "Together these used 22 vCPU-minutes.", "Of these, the runs added for a study of the band edges with spin–orbit coupling (methods run: r²SCAN, r²SCAN+SOC) used 10 vCPU-minutes.", "A calculation may also rest on runs that weren't added for it."]}}